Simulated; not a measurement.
{"formula": "LiTaO2", "space_group": "P6_3/mmc", "property": "quasiparticle band gap", "method": {"name": "G₀W₀ from r²SCAN, without phonons or spin–orbit coupling, but for the values that name the coupling", "program": "dft", "known_error": "In our tests on 47 oxides of early transition metals, G₀W₀ from r²SCAN was nearly always too wide: by 0.3 eV on average against ten band gaps, and by 1.2 against 37 edges of absorption. With Ti, V or Cr that is probably partly because our basis is incomplete."}, "notes": ["For the gap with spin–orbit coupling, each band edge is moved as the coupling moves it in r²SCAN.", "The DFT code gives the quasiparticle levels, and our own scripts extrapolate them in plane waves and k-points and interpolate them onto a denser mesh of k-points.", "Coordinates of k are in the reciprocal axes of the conventional cell."], "caution": "Some of these results are doubtful; see the notes after them.", "structure": {"cell": {"a": 2.891, "c": 10.48}, "sites": [["Li", "2a", 0, 0, 0], ["Ta", "2c", "1/3", "2/3", 0.25], ["O", "4f", "1/3", "2/3", 0.6227]], "relaxed_in": "r²SCAN", "starting_structure": "a calculated one from the Alexandria database"}, "values": {"band_gap_eV": 2.84, "gap_type": "direct, or nearly so", "valence_top_at": "Γ", "conduction_bottom_at": "Γ", "least_direct_gap_eV": 2.84, "numerical_error_eV": 0.06, "quasiparticle_weight_at_valence_top": 0.78, "quasiparticle_weight_at_conduction_bottom": 0.78, "gap_between_the_same_states_in_r²SCAN_eV": 2.13, "gap_between_the_same_states_with_bare_exchange_eV": 8.0, "band_gap_with_spin_orbit_eV": 2.62, "least_direct_gap_with_spin_orbit_eV": 2.62}, "ground_state": {"method": "r²SCAN", "program": "dft", "energy_above_hull_meV_per_atom": 0, "band_gap_eV": 2.13, "band_gap_with_spin_orbit_eV": 1.91, "magnetic_order": "none"}, "notes_on_the_results": {"notes": ["Other k-points, in another valley or along a flat band, lie so near an edge in energy that whether the gap is direct is too close to tell. Taken at face value, the conduction band is 0.02 eV higher at a point near k = (0.07, 0.07, 0) than at Γ.", "On 162 k-points, with the screening and the empty bands cut off at 100 eV, G₀W₀'s gap is an unconverged 2.83 eV. Extrapolating the mesh, from 54 and 162 points, changes that by −0.03 eV. Extrapolating the basis, by runs with harder PAW files and cutoffs of up to 400 eV on a coarser mesh, and by a remainder that is fitted to higher cutoffs in small cells, changes it by +0.04 eV. The numerical error is about ±0.06 eV, mostly from the basis."]}, "run_times": {"this_property": ["G₀W₀@r²SCAN quasiparticle energies with their ground state, 6 runs (8 atoms): from 6 s (9 k-points, 200 bands, 100 eV screening cutoff) to 43 s (9 k-points, 1,420 bands, 400 eV screening cutoff) on 4 vCPUs (AMD EPYC), summing to 2.2 min.", "r²SCAN single point with band energies (8 atoms, 192 k-points, bands at 22 k-points): 5 s on 4 vCPUs (AMD EPYC).", "r²SCAN+SOC single point with band energies (8 atoms, 192 k-points, with a search for the band edges over many further k-points): 5 s on 16 vCPUs (AMD EPYC).", "Together these used 10 vCPU-minutes."]}}